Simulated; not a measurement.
{"formula": "SrAl2O4", "space_group": "P6_3", "property": "doping limits", "method": {"name": "r²SCAN supercells of the charged native defects, at one k-point, corrected for their size, and set against HSE06's band edges", "program": "VASP 6.6.1, with our DFT code for the band edges and the permittivity, and pydefect 0.10.1 for the correction", "known_error": "Where two crystals' limits differed by 0.75 eV or more, the one with the lower value had reached the higher measured carrier density in 26 of 26 p-type pairs, mostly against three oxides, and 36 of 47 n-type ones, and in wide gaps the limits can be too hopeful by 0.7 eV or more."}, "notes": ["The limits are from vacancies of Sr, Al and O; interstitial Sr, Al and O; the antisites O on Sr, O on Al, Sr on O, Al on O and Al on Sr. Of the sites of O, only three were calculated. Net charges are in brackets, with any spin. With its electrons paired, each is taken at its usual charges, or, if it has none, at growing charges of both signs, up to one that is too great for it, and beyond 4 only as far as its ions' full charges lead. Unpaired electrons are tried where one of those states has a level for them. A listed state needn't be the defect's stable one anywhere in the gap, and at a high charge may include carriers that the host traps beside it. The supercell has 126 atoms, and its images lie 12.2 Å apart. There, at one mean-value k-point, away from Γ, VASP relaxed 118 defect structures with PBEsol, and then, with r²SCAN, each defect's best at each charge that it held. A relaxation stops, often at its first step in the second functional, once it is predicted to gain under 4 meV more in the first or 8 meV in the second, and that gain is counted. One that runs out of steps may have up to 50 meV left. The size correction (after Kumagai and Oba) uses a static permittivity of 10.0 to 10.1 by axis.", "A limit is the Fermi level at which the first of these native defects costs nothing, and says nothing of whether a dopant dissolves or is shallow.", "Aligned by the mean electrostatic potential, HSE06's valence-band top lies 0.81 eV below r²SCAN's, and its conduction-band bottom 0.21 eV above r²SCAN's, whose gap is 4.80 eV with the supercell's settings. HSE06 can make a gap this wide too narrow, and both limits too hopeful. In our tests the limits were up to 0.7 eV too hopeful in main-group oxides and nitrides, and the gaps fell shortest in salts, while those of titanates and a tantalate were about right. The chemical potentials are bounded by the crystal's competing phases, calculated in our DFT code with r²SCAN at 0 K, and by O₂ at 1000 K and 1 bar, with free energies from CODATA and the NIST-JANAF tables. Any lower form of its own formula is ignored.", "The remaining notes are on the crystal's structure and ground state.", "A real form can lie above another if it is made at high pressure or temperature. DFT can also misrank two forms, as r²SCAN puts rutile above anatase, and hcp Co above bcc.", "The gap in r²SCAN is typically 20 to 30% too narrow, by our tests."], "caution": "The crystal's structure or ground state is in some doubt; see the notes after the results.", "structure": {"cell": {"a": 8.905, "c": 8.401}, "sites": [["Sr", "2a", 0, 0, 0], ["Sr", "2b", "1/3", "2/3", 0.0163], ["Sr", "2b", "1/3", "2/3", 0.478], ["Al", "6c", 0.016, 0.3391, 0.3122], ["Al", "6c", 0.0201, 0.3364, 0.7045], ["O", "6c", 0.0935, 0.5514, 0.2397], ["O", "6c", 0.0948, 0.3677, 0.5079], ["O", "6c", 0.1113, 0.231, 0.2202], ["O", "6c", 0.2081, 0.418, 0.8214]], "relaxed_in": "r²SCAN", "starting_structure": "a calculated one from the Materials Project"}, "values": {"host_band_gap_eV": 5.83, "p_type_limit_above_valence_band_eV": null, "n_type_limit_below_conduction_band_eV": null, "growth_for_these_limits": "the best for each doping"}, "ground_state": {"method": "r²SCAN", "program": "our DFT code", "energy_above_hull_meV_per_atom": 7, "magnetic_order": "none"}, "notes_on_the_results": {"notes": ["p-type limit: not settled, since the whole cell rearranged around one form of interstitial Al (3+) and one form of Sr on O (4+), which might pin first. The structures that did settle put it at 1.19 eV or more, counted from the valence-band top into the gap. With the Fermi level at that value, interstitial Sr (2+) costs nothing. This is with chemical potentials, counted from the elements at 0 K, of −5.22 eV for Sr, −6.80 eV for Al and −1.10 eV for O, in equilibrium with O₂ gas at 1000 K and 1 bar, solid Sr₃Al₄O₉ (structure by analogy) and solid Sr₂Al₆O₁₁ from the Materials Project. The limit depends on how stable solid Sr₃Al₄O₉ really is, for which only a predicted structure was used.", "In that growth, with the Fermi level at the valence-band top, the formation energies, in the order in which the donors would pin it, are −2.38 eV for interstitial Sr (2+), −3.72 eV for Sr on O (4+), −1.86 eV for the O vacancy (2+), −2.62 eV for interstitial Al (3+), 0.09 eV for Al on Sr (+), 0.46 eV for Sr on O (3+, spin 1/2), 2.91 eV for Al on O (3+), 2.86 eV for Sr on O (2+), 4.50 eV for O on Al (2+, spin 1/2), 3.10 eV for the O vacancy (+, spin 1/2), 7.49 eV for Al on O (2+, spin 1/2), 5.52 eV for O on Al (+), 6.34 eV for O on Sr (+, spin 1/2) and 10.89 eV for Al on O (+). For interstitial Al (2+), a lower form of Al on O (+), a lower form of Al on O (3+), Al on O (5+), a lower form of Al on O (2+, spin 1/2) and Al on O (4+) there is only a rough estimate from PBEsol, by which each would pin the Fermi level later. Interstitial Sr (2+) has 6 O at 2.40 to 2.71 Å and 2 Al at 2.84 Å.", "n-type limit: not settled, since the whole cell rearranged around one form of O on Sr (4−), which might pin first. The structures that did settle put it at −0.21 eV or more, counted from the conduction-band bottom into the gap. Only with the Fermi level at that value would the Sr vacancy (2−) cost nothing. This is with chemical potentials, counted from the elements at 0 K, of −0.78 eV for Sr, −0.13 eV for Al and −5.54 eV for O, in equilibrium with solid Sr₃Al₄O₉ (structure by analogy), solid Sr₂Al₆O₁₁ from the Materials Project and solid SrAl₄ from the Materials Project. The limit depends on how stable solid Sr₃Al₄O₉ really is, for which only a predicted structure was used.", "In that growth, with the Fermi level at the conduction-band bottom, the formation energies, in the order in which the acceptors would pin it, are 0.43 eV for the Sr vacancy (2−), 0.59 eV for interstitial O (2−), 1.66 eV for the Al vacancy (3−), 2.99 eV for O on Sr (4−), 3.95 eV for O on Al (5−), 3.44 eV for Al on O (3−), 5.91 eV for O on Al (4−, spin 1/2), 4.84 eV for O on Sr (3−, spin 1/2), 3.26 eV for Al on O (2−, spin 1/2), 5.12 eV for the Al vacancy (2−, spin 1/2), 8.07 eV for O on Al (3−), 7.17 eV for O on Sr (2−), 3.74 eV for interstitial O (−, spin 1/2), 4.02 eV for Al on O (−), 10.84 eV for O on Al (2−, spin 1/2), 5.49 eV for the Sr vacancy (−, spin 1/2), 10.68 eV for O on Sr (−, spin 1/2) and 14.12 eV for O on Al (−). Where a defect costs more at a greater charge, by these energies it never takes that charge with the Fermi level in the gap. For a lower form of O on Al (−) there is only a rough estimate from PBEsol, by which it would pin the Fermi level later. Around the Sr vacancy (2−), its 6 nearest O (at first 2.45 to 2.73 Å away) move about 0.2 Å outwards.", "O on Sr (2+) and O on Al (3+) are left out, since each doesn't hold that charge here, and takes electrons from the valence band or from distant atoms. Sr on O (2−) and Sr on O (−) are left out, since each doesn't hold that charge here, and gives electrons to the conduction band or to distant atoms. Whether a defect holds a charge was tested only in PBEsol or r²SCAN, so a state that is left out might be held with the Fermi level between r²SCAN's band edge and HSE06's. A hole or an electron in a wide orbital that is made of a band's own states is taken to move with that band's edge from r²SCAN to HSE06. The formation energies above include that change, which is 0.81 eV for O on Sr (+, spin 1/2) and 0.81 eV for the Sr vacancy (−, spin 1/2).", "The remaining notes are on the crystal's structure and ground state.", "The crystal lies 7 meV per atom above another structure of this formula, a measured one (COD 2002284) in space group P2_1."]}, "run_times": {"this_property": ["Our DFT code, r²SCAN single point (42 atoms, 3×3×3 k-mesh): 24 s on 4 vCPUs (AMD EPYC).", "Our DFT code, HSE06 single point (42 atoms, 3×3×3 k-mesh): 2.6 min on 16 vCPUs (AMD EPYC).", "Our DFT code, r²SCAN single point with band energies (42 atoms, 4×4×4 k-mesh, bands at 4 k-points): 15 s on 16 vCPUs (AMD EPYC).", "Our DFT code, r²SCAN DFPT Γ-point phonons, permittivity and Born charges with their ground state (42 atoms, 3×3×3 k-mesh, further k-points of its own for the field's response): 3.4 min on 16 vCPUs (AMD EPYC).", "pydefect, finite-size charge corrections, 150 runs: 2 to 7 s each on 4 vCPUs, summing to 6.8 min.", "Our DFT code, r²SCAN DFPT permittivity and Born charges with their ground state (42 atoms, 3×3×3 k-mesh, further k-points of its own for the field's response): 41 s on 16 vCPUs (AMD EPYC).", "Our DFT code, RPA@r²SCAN dielectric matrix at one q-point with its ground state (42 atoms, 1 k-point, 2,407 empty bands, 100 eV screening cutoff): 89 s on 16 vCPUs (AMD EPYC).", "Our DFT code, DD-RSH-CAM single point (42 atoms, 3×3×3 k-mesh): 4.0 min on 16 vCPUs (AMD EPYC).", "Its runs, timed or not, include those on the perfect crystal, and any on an element, but not those behind its hull of competing phases."]}}